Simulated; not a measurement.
{"formula": "LiReO4", "space_group": "P-1", "property": "surface energy and band edges", "of": {"face": "(0 1 -1)", "termination": "O, with 2 O at 0.12 Å beneath it as cut"}, "method": {"name": "r²SCAN on a slab, with HSE06 for the band edges that are marked so", "program": "dft", "known_error": "In our tests on ten faces, ionisation energies were on average 0.4 eV off in HSE06 and 0.8 in r²SCAN, and up to 1.1 and 1.7 too low (MgO), and seven faces' affinities 0.3 and 0.4 eV off on average, and up to 0.9 and 1.2; the surface energy is untested."}, "notes": ["The band edges are the crystal's own, and leave out the face's states in the gap.", "The cut breaks 7.8 Li–O (2.03 to 2.26 Å) bonds per nm², for the two new faces together.", "The slab is bare and stoichiometric. A learned potential (PET-OMat) chose its cut and starting positions, from which r²SCAN relaxed it, with its middle held. A reconstruction may have been missed.", "The values leave out spin–orbit coupling.", "The remaining notes are on the crystal's structure and ground state.", "The gap in r²SCAN is typically 20 to 30% too narrow, by our tests."], "caution": "Some of these results are doubtful; see the notes after them.", "structure": {"cell": {"a": 6.907, "b": 8.411, "c": 9.675, "alpha": 96.77, "beta": 106.96, "gamma": 101.44}, "sites": [["Li", "2i", 0.0345, 0.1187, 0.2858], ["Li", "2i", 0.2547, 0.6986, 0.9104], ["Li", "2i", 0.4648, 0.3091, 0.509], ["Re", "2i", 0.0243, 0.2937, 0.6219], ["Re", "2i", 0.2973, 0.4046, 0.1598], ["Re", "2i", 0.4946, 0.0074, 0.2441], ["O", "2i", 0.0181, 0.1198, 0.7011], ["O", "2i", 0.0576, 0.279, 0.147], ["O", "2i", 0.1376, 0.2767, 0.4837], ["O", "2i", 0.1606, 0.4673, 0.7541], ["O", "2i", 0.2279, 0.6916, 0.4559], ["O", "2i", 0.2513, 0.5687, 0.0766], ["O", "2i", 0.2707, 0.8728, 0.7574], ["O", "2i", 0.344, 0.9103, 0.0691], ["O", "2i", 0.3582, 0.1296, 0.3173], ["O", "2i", 0.4296, 0.297, 0.0719], ["O", "2i", 0.4457, 0.478, 0.3431], ["O", "2i", 0.4544, 0.1394, 0.6504]], "relaxed_in": "r²SCAN", "starting_structure": "a measured one from the Crystallography Open Database", "slab": {"atoms": 108, "thickness_A": 20.1, "surface_cell": {"a": 6.91, "b": 11.44, "gamma": 102.2}}}, "values": {"surface_energy_J_per_m2": 0.14, "ionisation_energy_eV": 8.22, "electron_affinity_eV": 3.57, "ionisation_energy_hse06_eV": 9.0, "electron_affinity_hse06_eV": 3.26, "gap_at_face_eV": 4.41, "filled_surface_states_above_valence_top_eV": 0.24, "tensile_surface_stress_averaged_over_directions_N_per_m": 0.5, "outer_atoms_move_out_from_slab_middle_A": {"O": 0.03}}, "ground_state": {"method": "r²SCAN", "program": "dft", "energy_above_hull_meV_per_atom": 0, "magnetic_order": "none"}, "notes_on_the_results": {"notes": ["The face is weakly bound and r²SCAN lacks long-range dispersion forces, so its surface energy may be too low."]}, "run_times": {"this_property": ["The learned potential PET-OMat, first guess at the structure, which DFT may not use (36 atoms): 20 s on 4 vCPUs (AMD EPYC).", "The learned potential PET-OMat, screening and relaxations of candidate slabs, 4 runs: from 2.2 min (at most 128 atoms, 1 face) to 21 min (at most 128 atoms, 14 faces) on 16 vCPUs (AMD EPYC), summing to 33 min.", "r²SCAN relaxation in a fixed cell, 6 runs (6 k-points, cell with vacuum): from 26 s (72 atoms, 5 steps) to 67 s (108 atoms, 6 steps) on 16 vCPUs (AMD EPYC), summing to 4.2 min.", "r²SCAN single point, 13 runs: from 9 s (36 atoms, 24 k-points) to 58 s (108 atoms, 9 k-points, cell with vacuum) on 16 vCPUs (AMD EPYC), summing to 5.4 min.", "r²SCAN single point with band energies, 4 runs: from 6 s (36 atoms, 18 k-points, bands at 1 k-point) to 1.9 min (108 atoms, 9 k-points, bands at 17 k-points, cell with vacuum) on 16 vCPUs (AMD EPYC), summing to 4.5 min.", "r²SCAN single point with band energies (36 atoms, 12 k-points, bands at 1 k-point): 17 s on 4 vCPUs (AMD EPYC).", "HSE06 single point with band energies (36 atoms, 12 k-points, bands at 5 k-points): 30 s on 16 vCPUs (AMD EPYC).", "HSE06 single point, 3 runs (72 atoms, 4 k-points, cell with vacuum): 73 to 97 s each on 16 vCPUs (AMD EPYC), summing to 4.3 min.", "Together these used 14 vCPU-hours.", "These runs were for 3 cuts of its faces together."]}}